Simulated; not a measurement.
{"formula": "Ba4Ta2O9", "space_group": "P6_3/m", "property": "elastic stiffness", "method": {"name": "r²SCAN, from the stresses under strains of about 1% with the atoms relaxed, at 0 K", "program": "dft", "known_error": "In our tests of r²SCAN on semiconductors and insulators without moments, the bulk modulus was typically 6% from the measured one (167 crystals), and the shear modulus 4%, mostly too high (57)."}, "notes": ["The constants are the independent ones, in Voigt's notation, with x along a and y in the plane of a and b.", "The first three moduli are a polycrystal's, as Hill's means of Reuss's and Voigt's bounds, and they give the sound speeds and the Debye temperature. The hydrostatic bulk modulus is a single crystal's, in the limit of zero pressure. The minimum conductivity is Cahill's estimate of what vibrations alone would carry in the same solid fully disordered, at high temperature, and isn't the crystal's.", "An elastically stable crystal can still have unstable vibrations.", "The values leave out spin–orbit coupling.", "The remaining notes are on the crystal's structure and ground state.", "In a wide-gap oxide of Ti, V, Nb, Ta, Mo or W, the gap in r²SCAN is typically 0 to 15% below the measured edge of absorption, by our tests."], "structure": {"cell": {"a": 6.095, "c": 16.528}, "sites": [["Ba", "2a", 0, 0, 0.25], ["Ba", "2b", 0, 0, 0], ["Ba", "4f", "1/3", "2/3", 0.1336], ["Ta", "4f", "1/3", "2/3", 0.6596], ["O", "6h", 0.4738, 0.046, 0.25], ["O", "12i", 0.1089, 0.3562, 0.6084]], "relaxed_in": "r²SCAN", "starting_structure": "a calculated one from the Materials Project"}, "values": {"bulk_modulus_GPa": 82.6, "shear_modulus_GPa": 34.7, "young_modulus_GPa": 91.4, "poisson_ratio": 0.32, "elastically_stable": true, "elastic_constants_GPa": {"C11": 142, "C12": 69.6, "C13": 57.5, "C33": 104, "C44": 35.5}, "density_g_per_cm3": 6.59, "hydrostatic_bulk_modulus_GPa": 81.1, "bulk_modulus_bounds_GPa": [81.1, 84.1], "shear_modulus_bounds_GPa": [34.5, 34.9], "universal_anisotropy_index": 0.09, "bulk_over_shear_modulus": 2.38, "young_moduli_along_x_y_z_GPa": [97.0, 97.0, 72.6], "linear_compressibilities_along_x_y_z_per_TPa": [3.02, 3.02, 6.28], "longitudinal_sound_speed_km_per_s": 4.42, "transverse_sound_speed_km_per_s": 2.3, "mean_sound_speed_km_per_s": 2.57, "debye_temperature_K": 293, "minimum_lattice_thermal_conductivity_W_per_m_K": 0.74}, "ground_state": {"method": "r²SCAN", "program": "dft", "energy_above_hull_meV_per_atom": 0, "magnetic_order": "none"}, "notes_on_the_results": {"notes": ["The remaining notes are on the crystal's structure and ground state.", "The crystal's relaxation began in space group P2_1/c with 60 atoms in the primitive cell, and ended within 0.03 Å of the higher symmetry of space group P6_3/m."]}, "run_times": {"this_property": ["r²SCAN relaxation in a fixed cell for the elastic constants, 5 runs (30 atoms, 50 k-points): from 10 s (1 step) to 64 s (7 steps) on 16 vCPUs (AMD EPYC), summing to 3.0 min."]}}